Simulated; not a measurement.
{"film": "amorphous In–Ga–Zn oxide (In:Ga:Zn = 4:2:3)", "defect": "one added H", "series": "Added H atoms in amorphous In–Ga–Zn oxide (In:Ga:Zn = 4:2:3), from site to site", "method": "Plane-wave PAW DFT in our DFT code, at the one k-point (¼, ¼, ¼) and at the film's own fixed lattice. r²SCAN found the structures, with the middle of a smooth cutoff at 330 eV in the searches and then at 540 eV. HSE06, DD-PBE0 and HISS are single points at those structures, at 510 eV. DD-PBE0 has 1/ε∞ = 0.267 of exact exchange, by the film's calculated ε∞, and HISS is a double range-separated hybrid. An even number of electrons was relaxed without spin, and then tested for a lower magnetic state in r²SCAN, but in the hybrids only at saddles with a narrow gap. \"HSE06, relaxed\" is no single point, but has each structure converged again in HSE06. At each charge DFT relaxed starting structures about the site, and for a full shell that stayed there a learned potential proposed more. The lowest form at the site was taken, which needn't be the lowest in the cell. Where hops were searched, it then settled, step by step, into any lower minimum that it reaches with its electrons kept, either over less than 0.2 eV or, if that minimum is no hop away, by a way no higher than its lowest hop. Values are for the settled form unless they say otherwise. H was searched throughout one sphere, of radius 3.5 Å about an O, so its forms lie at different places. At +1 it's a hydroxyl. At −1 it was searched as H⁻ on metal, and separately as a hydroxyl beside two electrons that metals trap within 4.2 Å of the H, and a level takes the lower of those in each method unless it says otherwise. That second search mostly began by drawing two metals together as the O between them made way. It had no learned potential, hops or settling, so how fast its form arises is unknown, and charge 0 wasn't started from it. A hop moves an O or H by over 1.5 Å to another site, or changes what an H is bonded to. It keeps any trapped electrons at every minimum and saddle on its way, and in r²SCAN has a barrier back of at least 0.15 eV. Its barrier is r²SCAN's highest saddle over the start, with no zero-point energy or correction for images. Where it has several, those within 0.1 eV of that one were tested too, and some lower ones, as where its prefactor is large. Its rate adds the waiting time over any of them that lengthens the wait by a quarter or more in some method. An untested one may still be the slowest. A rate is along that one way, and counts no time in any minimum but the start. A hop's end may fall further. A single hop may be undone, so these aren't the activation energies of diffusion. Climbing-image nudged elastic bands (NEBs) ran towards the likeliest neighbouring minima. A saddle was sought at each hump, and any that converged was relaxed down both sides, until saddles, or NEBs with no hump, joined the two ends, or a few rounds had run. The lowest hops found are given, with each sort of end in turn. Rates are from harmonic transition-state theory with quantum modes and no thermal expansion, times Skodje and Truhlar's tunnelling factor for a parabolic barrier. A prefactor is one saddle's rate divided by exp(−barrier/kT), so it includes the zero-point energy, which the barrier leaves out. Every method's rate has r²SCAN's prefactor, in which any other mode within 15 cm⁻¹ of zero counts as 15. The modes are the whole cell's, at the lower cutoff. Structures and charges are r²SCAN's. In, Ga and Zn count as bonded to O within 2.65, 2.35 and 2.5 Å, and to H within 2.45, 2.2 and 2.25. A bond to O is broken or made if it passes that by 0.15 Å on both sides. Coordinates are in Å from the O, the vacant site, the H or the middle of two H.", "film's_making": "The film is modelled by 6 cubic, periodic and stoichiometric cells of 168 atoms, with no surface and no hydrogen of their own. A learned potential cooled each from a melt, at 10 K/ps from 1,900 to 700 K, at no pressure. 2 more of this film's cells were dropped for beginning to crystallise. r²SCAN relaxed the cells to zero pressure, though a cube keeps a shear stress of about 1 GPa, and aged them: it put a vacancy (neutral, and +2) or a proton at each O, or a hydride beside each metal atom, relaxed, undid that and relaxed again, and kept any form that was over 0.04 eV lower with no O–O or metal–metal bond. A wider search can still find lower ones. A sputtered or ALD film isn't made so, and its structure may differ.", "known_errors": "At 34 sites r²SCAN's search was repeated with twice the effort and another seed. Of their 50 lowest barriers, 37 stayed within 0.05 eV. The rest moved by a median of 24%, and three several-fold, mostly as the defect began in another form. At the full cutoff and with opposite finite differences, 12 hops' r²SCAN prefactors moved by 0.08 of a decade (root mean square; 20%), but the harmonic approximation itself wasn't tested. Converged again in cells eight times as large, in r²SCAN at the lower cutoff, 61 barriers moved by 0.10 eV (root mean square; 12% of their mean), and most where the defect rearranges the film widely. Nine more had saddles whose filled level lay over r²SCAN's conduction edge or within 0.3 eV of it, and at least four of those ionised. Even with their electrons kept at the defect, the nine fell by 25% on average (17% in HSE06 at those structures), and two by over 75%. At the same structures, 31 r²SCAN barriers differed in VASP by 0.05 eV (root mean square; 6%). Against the RPA at the same structures, 36 barriers of defects with H were on average 12% lower in r²SCAN, and 7 to 8% in HSE06 and DD-PBE0, while HISS's scattered by 12%. For 24 of bare vacancies, the root mean square difference was 5% in HSE06 and DD-PBE0, 10% in r²SCAN and 14% in HISS. ", "lab_check": "We found no measurement of single hops in a film, or of H⁻'s, so only H⁺'s long-range diffusion was tested. For H⁺ in crystalline In₂O₃, HSE06's diffusivity at 450 °C was 6 times the measured one, within our bar of 30 times, but its activation energy was 44% (0.21 eV) too high, which misses our bar of 25%. In amorphous InGaZnO₄, HSE06's diffusivity (a geometric mean of eight cells) was off from four measured ones by a factor of 12 (from the logarithms' root mean square), within the bar of 30, being about 12 times too low at 100 °C and 19 times too high at 400. Its activation energy was 54% (0.44 eV) over the slope through those four, which misses the bar of 25%, and the other methods' were 46 to 68% over. The search was widened after the first comparison, in which HSE06 had a factor of 14 and 61%. The four are from one study, by way of a later paper's figure, of films rich in H whose ratio we took to be 1:1:1, and don't lie on one line: deuterium's slope up to 200 °C is 0.89 eV, and H's from 300 °C is 1.29. In crystalline ZnO, where we set no bar as measured slopes disagree, HSE06's diffusivity at 300 °C was about 85 times two measured ones, which traps may lower. Models of films' anneals and transistors' drift that were built on like calculations have missed their tests against measurements.", "cell": {"atoms": "In32 Ga16 Zn24 O96", "side_Å": 12.96, "film's_density_g/cm³": 6.04}, "site": "cell 4, site 166, an O that was chosen at random, apart from its cell's others", "charges": [{"charge": "+1", "start": {"hydrogen_is": "a hydroxyl", "hydrogen": [{"nearest_O_Å": 0.97, "next_O_Å": 2.37, "between_those_O_Å": 3.24, "nearest_O's_metals": "Zn at 2.02 Å (4 O), In at 2.21 Å (6 O), Zn at 2.26 Å (5 O)", "Bader_charge_e": 0.6}]}, "search": "14 relaxations at neighbouring places, 21 NEBs and 25 saddles", "hops": [{"hop": "the proton moves to another O", "saddles_on_the_way": 2, "H_moves_Å": [2.61], "film's_change": {"furthest_move": "Zn by 0.84 Å", "move_over_0.5_Å": "1 Zn", "bonds_made": "1 Zn–O"}, "saddle": {"its_unstable_mode_moves_most": "H", "hydrogen": [{"nearest_O_Å": 1.141, "next_O_Å": 1.31, "between_those_O_Å": 2.42, "nearest_O's_metals": "Zn at 2.00 Å (4 O), In at 2.10 Å (6 O), In at 2.31 Å (6 O)", "Bader_charge_e": 0.61}], "atoms_within_3.5_Å_of_the_moving_H_xyz": "H 0.00 0.00 0.00; O 0.77 0.79 -0.29; O -0.59 -1.01 0.60; Zn 1.90 -0.63 0.54; In -2.56 -0.42 0.42; O -2.00 1.65 -0.52; Zn -0.39 -0.82 2.54; O 1.35 0.07 2.51; In 1.79 0.95 -2.12; In -0.20 2.87 -0.58; O -0.22 0.66 -2.91; O 2.33 -2.28 -0.37; O -2.29 -0.16 2.61", "imaginary_wavenumber_cm⁻¹": 576}, "end": {"hydrogen_is": "a hydroxyl", "hydrogen": [{"nearest_O_Å": 0.97, "next_O_Å": 2.03, "between_those_O_Å": 2.64, "nearest_O's_metals": "Zn at 2.00 Å (4 O), In at 2.13 Å (6 O), In at 2.47 Å (6 O)", "Bader_charge_e": 0.57}]}, "end_over_the_start_eV": {"r²SCAN": 0.1, "HSE06": 0.1, "DD-PBE0": 0.1, "HISS": 0.13, "HSE06, relaxed": 0.09}, "barrier_eV": {"r²SCAN": 0.33, "HSE06": 0.32, "DD-PBE0": 0.33, "HISS": 0.35, "HSE06, relaxed": 0.32}, "barrier's_range_across_methods": {"eV": 0.03, "percent_of_their_mean": 9}, "repeats": [{"method": "Exact exchange with RPA correlation in our DFT code, on r²SCAN's orbitals, with a screening cutoff of 200 eV and at the same k-point and structures. The program warns of so coarse a mesh, but in one InGaZnO₄ cell a 2×2×2 one moved a level and two barriers by under 0.01 eV (about 1% of a barrier).", "barrier_eV": 0.39}], "zero-point_change_eV": -0.09, "rates": {"100 °C": {"prefactor_THz": 38.0, "log10_of_the_rate_per_second": {"r²SCAN": 9.2, "HSE06": 9.2, "DD-PBE0": 9.2, "HISS": 8.8, "HSE06, relaxed": 9.2}, "range_in_decades": 0.4, "H's_rate_over_D's": 3.4}, "250 °C": {"prefactor_THz": 15.0, "log10_of_the_rate_per_second": {"r²SCAN": 10.0, "HSE06": 10.1, "DD-PBE0": 10.0, "HISS": 9.8, "HSE06, relaxed": 10.1}, "range_in_decades": 0.3, "H's_rate_over_D's": 2.5}, "400 °C": {"prefactor_THz": 8.9, "log10_of_the_rate_per_second": {"r²SCAN": 10.5, "HSE06": 10.5, "DD-PBE0": 10.5, "HISS": 10.3, "HSE06, relaxed": 10.5}, "range_in_decades": 0.2, "H's_rate_over_D's": 2.1}}}, {"hop": "the proton moves to another O", "saddles_on_the_way": 1, "H_moves_Å": [1.75], "film's_change": {"furthest_move": "Zn by 0.72 Å", "move_over_0.5_Å": "1 Zn", "bonds_broken": "1 In–O", "bonds_made": "1 Zn–O"}, "saddle": {"its_unstable_mode_moves_most": "H", "hydrogen": [{"nearest_O_Å": 1.189, "next_O_Å": 1.37, "between_those_O_Å": 2.53, "nearest_O's_metals": "Ga at 1.91 Å (4 O), Zn at 2.01 Å (4 O), Zn at 2.26 Å (5 O)", "Bader_charge_e": 0.62}], "atoms_within_3.5_Å_of_the_moving_H_xyz": "H 0.00 0.00 0.00; O 1.14 -0.07 -0.34; O -1.19 0.39 0.55; Zn 1.18 1.84 0.30; Ga 2.40 -1.15 0.61; Zn -0.91 1.24 2.32; Zn -2.35 -1.16 1.53; Zn 1.83 -0.44 -2.45; O -0.68 -1.69 2.56; O 0.13 3.09 -0.62; O 0.99 -2.35 -2.02; O 0.71 2.30 2.26; In -2.98 1.64 0.10; O 2.76 -0.11 2.05", "imaginary_wavenumber_cm⁻¹": 1128}, "end": {"hydrogen_is": "a hydroxyl", "hydrogen": [{"nearest_O_Å": 0.974, "next_O_Å": 2.1, "between_those_O_Å": 2.65, "nearest_O's_metals": "Ga at 1.94 Å (4 O), Zn at 2.09 Å (5 O), Zn at 2.17 Å (5 O)", "Bader_charge_e": 0.6}]}, "end_over_the_start_eV": {"r²SCAN": 0.6, "HSE06": 0.6, "DD-PBE0": 0.62, "HISS": 0.72, "HSE06, relaxed": 0.59}, "barrier_eV": {"r²SCAN": 0.91, "HSE06": 0.96, "DD-PBE0": 0.99, "HISS": 1.2, "HSE06, relaxed": 0.95}, "barrier's_range_across_methods": {"eV": 0.28, "percent_of_their_mean": 28}, "zero-point_change_eV": -0.16, "rates": {"100 °C": {"prefactor_THz": 5100.0, "log10_of_the_rate_per_second": {"r²SCAN": 3.4, "HSE06": 2.8, "DD-PBE0": 2.3, "HISS": -0.4, "HSE06, relaxed": 2.8}, "range_in_decades": 3.8, "H's_rate_over_D's": 5.5}, "250 °C": {"prefactor_THz": 1000.0, "log10_of_the_rate_per_second": {"r²SCAN": 6.2, "HSE06": 5.8, "DD-PBE0": 5.4, "HISS": 3.5, "HSE06, relaxed": 5.8}, "range_in_decades": 2.7, "H's_rate_over_D's": 3.3}, "400 °C": {"prefactor_THz": 450.0, "log10_of_the_rate_per_second": {"r²SCAN": 7.8, "HSE06": 7.5, "DD-PBE0": 7.2, "HISS": 5.7, "HSE06, relaxed": 7.5}, "range_in_decades": 2.1, "H's_rate_over_D's": 2.6}}}, {"hop": "the proton moves to another O", "saddles_on_the_way": 1, "H_moves_Å": [3.2], "film's_change": {"furthest_move": "Zn by 0.88 Å", "move_over_0.5_Å": "1 Zn", "bonds_broken": "1 Zn–O", "bonds_made": "1 Ga–O and 1 Zn–O"}, "saddle": {"its_unstable_mode_moves_most": "H", "hydrogen": [{"nearest_O_Å": 1.133, "next_O_Å": 1.36, "between_those_O_Å": 2.45, "nearest_O's_metals": "Ga at 1.88 Å (4 O), In at 2.08 Å (5 O), Zn at 2.30 Å (5 O)", "Bader_charge_e": 0.62}], "atoms_within_3.5_Å_of_the_moving_H_xyz": "H 0.00 0.00 0.00; O 0.04 -0.84 0.76; O -0.51 1.01 -0.76; Zn -2.01 -0.41 -0.19; Zn -0.48 2.22 0.79; Ga -0.14 -0.36 2.56; Zn 1.14 2.05 -1.53; In -0.07 -2.87 0.29; O -0.37 1.45 2.58; O -2.59 -0.17 1.69; O -2.04 -2.36 -0.68; O 2.14 0.60 -2.40; O 1.22 3.03 0.52; O 3.30 0.58 0.24; Ga 3.13 -0.42 -1.27; O 2.52 -2.20 -0.99", "imaginary_wavenumber_cm⁻¹": 670}, "end": {"hydrogen_is": "a hydroxyl", "hydrogen": [{"nearest_O_Å": 0.976, "next_O_Å": 2.42, "between_those_O_Å": 3.38, "nearest_O's_metals": "Ga at 1.99 Å (5 O), In at 2.13 Å (5 O), Zn at 2.25 Å (5 O)", "Bader_charge_e": 0.61}]}, "end_over_the_start_eV": {"r²SCAN": 0.59, "HSE06": 0.65, "DD-PBE0": 0.67, "HISS": 0.79, "HSE06, relaxed": 0.65}, "barrier_eV": {"r²SCAN": 1.3, "HSE06": 1.38, "DD-PBE0": 1.4, "HISS": 1.52, "HSE06, relaxed": 1.37}, "barrier's_range_across_methods": {"eV": 0.22, "percent_of_their_mean": 16}, "zero-point_change_eV": -0.14, "rates": {"100 °C": {"prefactor_THz": 2100.0, "log10_of_the_rate_per_second": {"r²SCAN": -2.3, "HSE06": -3.3, "DD-PBE0": -3.6, "HISS": -5.2, "HSE06, relaxed": -3.1}, "range_in_decades": 3.0, "H's_rate_over_D's": 3.6}, "250 °C": {"prefactor_THz": 660.0, "log10_of_the_rate_per_second": {"r²SCAN": 2.3, "HSE06": 1.5, "DD-PBE0": 1.3, "HISS": 0.2, "HSE06, relaxed": 1.7}, "range_in_decades": 2.1, "H's_rate_over_D's": 2.5}, "400 °C": {"prefactor_THz": 350.0, "log10_of_the_rate_per_second": {"r²SCAN": 4.8, "HSE06": 4.2, "DD-PBE0": 4.1, "HISS": 3.2, "HSE06, relaxed": 4.3}, "range_in_decades": 1.7, "H's_rate_over_D's": 2.1}}}]}, {"charge": "−1", "start": {"hydrogen_is": "H on metal", "hydrogen": [{"nearest_O_Å": 2.645, "its_metals": "In at 1.82 Å (4 O)", "Bader_charge_e": -0.45}]}, "search": "22 relaxations at neighbouring places, 11 NEBs and 17 saddles", "ionising": "It can give electrons to the conduction band, as it becomes a hydroxyl. In r²SCAN the lowest such way found has its top 1.01 eV over the start. That is only an upper bound, and has no rate, since the band lies well over its true edge at this k-point. That way is lower than any hop that was found at this charge, so in r²SCAN it would probably ionise first.", "hops": [{"hop": "H moves among the metals", "saddles_on_the_way": 1, "H_moves_Å": [2.8], "film's_change": {"furthest_move": "O by 1.36 Å", "move_over_0.5_Å": "2 O", "bonds_broken": "2 In–O", "bonds_made": "1 Zn–O"}, "saddle": {"its_unstable_mode_moves_most": "H", "hydrogen": [{"nearest_O_Å": 2.39, "its_metals": "Ga at 1.61 Å (4 O)", "Bader_charge_e": -0.43}], "atoms_within_3.5_Å_of_the_moving_H_xyz": "H 0.00 0.00 0.00; Ga -0.45 -1.44 -0.56; O -1.32 1.83 0.77; O 1.52 -1.94 -0.36; O -2.32 -0.89 -0.27; In -0.94 2.08 -1.20; O 2.15 1.14 -1.09; O -0.54 -1.40 -2.39; Ga 2.57 -0.67 -1.21; In -2.81 0.40 1.24; O -0.69 -3.25 0.22; Ga 2.60 2.31 0.24", "imaginary_wavenumber_cm⁻¹": 252}, "end": {"hydrogen_is": "H on metal", "hydrogen": [{"nearest_O_Å": 2.536, "its_metals": "Ga at 1.60 Å (4 O)", "Bader_charge_e": -0.44}]}, "end_over_the_start_eV": {"r²SCAN": 0.9, "HSE06": 0.96, "DD-PBE0": 0.98, "HISS": 1.08, "HSE06, relaxed": 0.93}, "barrier_eV": {"r²SCAN": 1.12, "HSE06": 1.17, "DD-PBE0": 1.19, "HISS": 1.28, "HSE06, relaxed": 1.15}, "barrier's_range_across_methods": {"eV": 0.15, "percent_of_their_mean": 13}, "repeats": [{"method": "Exact exchange with RPA correlation in our DFT code, on r²SCAN's orbitals, with a screening cutoff of 200 eV and at the same k-point and structures. The program warns of so coarse a mesh, but in one InGaZnO₄ cell a 2×2×2 one moved a level and two barriers by under 0.01 eV (about 1% of a barrier).", "barrier_eV": 1.19}], "zero-point_change_eV": -0.01, "rates": {"100 °C": {"prefactor_THz": 8.4, "log10_of_the_rate_per_second": {"r²SCAN": -2.2, "HSE06": -2.9, "DD-PBE0": -3.1, "HISS": -4.3, "HSE06, relaxed": -2.6}, "range_in_decades": 2.1, "H's_rate_over_D's": 1.0}, "250 °C": {"prefactor_THz": 9.1, "log10_of_the_rate_per_second": {"r²SCAN": 2.1, "HSE06": 1.7, "DD-PBE0": 1.5, "HISS": 0.7, "HSE06, relaxed": 1.9}, "range_in_decades": 1.5, "H's_rate_over_D's": 1.1}, "400 °C": {"prefactor_THz": 9.6, "log10_of_the_rate_per_second": {"r²SCAN": 4.6, "HSE06": 4.2, "DD-PBE0": 4.1, "HISS": 3.4, "HSE06, relaxed": 4.4}, "range_in_decades": 1.1, "H's_rate_over_D's": 1.1}}}, {"hop": "H moves among the metals", "saddles_on_the_way": 1, "H_moves_Å": [3.41], "film's_change": {"furthest_move": "O by 2.35 Å", "move_over_0.5_Å": "3 O", "bonds_broken": "3 In–O and 1 Zn–O", "bonds_made": "1 In–O and 1 Zn–O"}, "saddle": {"its_unstable_mode_moves_most": "H", "hydrogen": [{"nearest_O_Å": 2.202, "its_metals": "In at 1.72 Å (5 O), Zn at 2.11 Å (4 O)", "Bader_charge_e": -0.35}], "atoms_within_3.5_Å_of_the_moving_H_xyz": "H 0.00 0.00 0.00; In -1.60 -0.53 -0.36; Zn 1.14 -0.18 -1.77; O 1.98 -0.96 -0.12; O 0.74 1.38 1.59; O -0.66 0.53 -2.22; Ga 2.07 0.17 1.29; O -1.92 -0.54 1.76; O -1.06 -2.61 -1.02; Zn -1.21 2.27 -1.58; In -1.08 1.09 2.67; O -2.53 1.92 -0.18; Ga 1.80 -2.77 -0.03; O 0.57 3.15 -1.38", "imaginary_wavenumber_cm⁻¹": 89}, "end": {"hydrogen_is": "H on metal", "hydrogen": [{"nearest_O_Å": 2.421, "its_metals": "In at 1.90 Å (4 O), Zn at 2.07 Å (4 O), In at 2.29 Å (5 O)", "Bader_charge_e": -0.46}]}, "end_over_the_start_eV": {"r²SCAN": 1.27, "HSE06": 1.27, "DD-PBE0": 1.29, "HISS": 1.4, "HSE06, relaxed": 1.25}, "barrier_eV": {"r²SCAN": 1.6, "HSE06": 1.58, "DD-PBE0": 1.6, "HISS": 1.67, "HSE06, relaxed": 1.58}, "barrier's_range_across_methods": {"eV": 0.08, "percent_of_their_mean": 5}, "zero-point_change_eV": 0.01, "rates": {"100 °C": {"prefactor_THz": 4.1, "log10_of_the_rate_per_second": {"r²SCAN": -9.1, "HSE06": -8.8, "DD-PBE0": -9.0, "HISS": -9.9, "HSE06, relaxed": -8.8}, "range_in_decades": 1.1, "H's_rate_over_D's": 0.9}, "250 °C": {"prefactor_THz": 5.2, "log10_of_the_rate_per_second": {"r²SCAN": -2.7, "HSE06": -2.5, "DD-PBE0": -2.7, "HISS": -3.3, "HSE06, relaxed": -2.5}, "range_in_decades": 0.8, "H's_rate_over_D's": 0.9}, "400 °C": {"prefactor_THz": 5.8, "log10_of_the_rate_per_second": {"r²SCAN": 0.8, "HSE06": 0.9, "DD-PBE0": 0.8, "HISS": 0.3, "HSE06, relaxed": 0.9}, "range_in_decades": 0.6, "H's_rate_over_D's": 1.0}}}]}], "note_on_the_runs": "A run of rough relaxations has up to four, with the time of all and the steps of the longest.", "run_times": ["rough r²SCAN relaxations of a search, in our DFT code, 10 runs (169 atoms): 145 to 522 s each on 8 vCPUs (AMD EPYC).", "rough r²SCAN bands, with their saddles and descents, in our DFT code, 32 runs (169 atoms): 197 to 2,194 s each on 8 vCPUs (AMD EPYC).", "r²SCAN saddle search and single point, in our DFT code, 6 runs (169 atoms): 268 to 360 s each on 8 vCPUs (AMD EPYC).", "single points in HSE06, DD-PBE0, HISS, with the search for lower states, in our DFT code, 10 runs (169 atoms): 38 to 72 s each on one H200.", "HSE06 saddle search and single point, in our DFT code, 5 runs (169 atoms): 31 to 45 s each on one H200.", "r²SCAN relaxation and single point, in our DFT code, 5 runs (169 atoms): 175 to 247 s each on 8 vCPUs (AMD EPYC).", "HSE06 relaxation and single point, in our DFT code, 5 runs (169 atoms): 22 to 29 s each on one H200.", "the whole cell's rough r²SCAN force constants, by finite differences, in our DFT code, 7 runs (169 atoms): 183 to 216 s each on one H200.", "single point with r²SCAN, then the RPA, in our DFT code, 4 runs (169 atoms): 88 to 97 s each on one H200."]}